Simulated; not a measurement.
{"formula": "C18H16ClN2OP", "space_group": "P-1", "property": "band gap", "method": {"name": "HSE06, without phonons or spin–orbit coupling, but for the values that name the coupling", "program": "dft", "known_error": ""}, "notes": ["HSE06's band edges were sought on its k-mesh, at points where the ground state's bands lie at or near their edges, and where its own levels pointed to a narrower gap. So a place that symmetry doesn't fix is usually taken from those bands, and is only rough.", "Coordinates of k are in the reciprocal axes of the conventional cell."], "structure": {"cell": {"a": 8.351, "b": 8.977, "c": 12.208, "alpha": 105.65, "beta": 101, "gamma": 107.52}, "sites": [["C", "2i", 0.0261, 0.1636, 0.2033], ["C", "2i", 0.0112, 0.2042, 0.015], ["C", "2i", 0.0707, 0.8314, 0.9009], ["C", "2i", 0.1503, 0.2431, 0.7328], ["C", "2i", 0.2045, 0.1941, 0.2241], ["C", "2i", 0.1892, 0.2341, 0.0348], ["C", "2i", 0.1879, 0.1669, 0.631], ["C", "2i", 0.224, 0.6917, 0.3522], ["C", "2i", 0.2268, 0.6162, 0.2371], ["C", "2i", 0.2392, 0.4129, 0.7952], ["C", "2i", 0.2867, 0.2299, 0.1398], ["C", "2i", 0.3028, 0.8626, 0.4053], ["C", "2i", 0.3149, 0.7144, 0.182], ["C", "2i", 0.3127, 0.2602, 0.5899], ["C", "2i", 0.3662, 0.5067, 0.7554], ["C", "2i", 0.3982, 0.888, 0.2442], ["C", "2i", 0.4017, 0.4299, 0.652], ["C", "2i", 0.4161, 0.8361, 0.748], ["H", "2i", 0.065, 0.7927, 0.0663], ["H", "2i", 0.037, 0.8646, 0.7309], ["H", "2i", 0.0513, 0.1701, 0.7635], ["H", "2i", 0.1197, 0.0338, 0.5835], ["H", "2i", 0.2098, 0.8547, 0.9182], ["H", "2i", 0.1623, 0.4827, 0.193], ["H", "2i", 0.2117, 0.474, 0.875], ["H", "2i", 0.2776, 0.1866, 0.3047], ["H", "2i", 0.2539, 0.2587, 0.9691], ["H", "2i", 0.3009, 0.9238, 0.4945], ["H", "2i", 0.3246, 0.662, 0.0936], ["H", "2i", 0.2727, 0.7966, 0.7278], ["H", "2i", 0.3439, 0.2001, 0.5114], ["H", "2i", 0.4431, 0.7974, 0.6629], ["H", "2i", 0.4979, 0.4987, 0.3787], ["H", "2i", 0.4975, 0.93, 0.1103], ["P", "2i", 0.483, 0.7252, 0.8416], ["O", "2i", 0.4459, 0.7723, 0.9586], ["N", "2i", 0.387, 0.96, 0.3525], ["N", "2i", 0.4936, 0.9868, 0.1937], ["Cl", "2i", 0.1245, 0.5729, 0.429]], "relaxed_in": "r²SCAN+rVV10", "starting_structure": "a measured one from the Crystallography Open Database"}, "values": {"band_gap_eV": 3.71, "gap_type": "direct", "valence_top_at": "near k = (0.2, −0.2, 0.36)", "conduction_bottom_at": "near k = (0.2, −0.2, 0.36)", "least_direct_gap_eV": 3.71, "band_gap_with_spin_orbit_eV": 3.71}, "ground_state": {"method": "r²SCAN+rVV10", "program": "dft", "energy_above_hull_meV_per_atom": 225, "band_gap_eV": 2.92, "magnetic_order": "none"}, "notes_on_the_results": {"notes": ["The valence bands are as high at the zone-boundary point k = (0, 0, 0.5), to within 0.01 eV.", "The conduction bands are as low at the zone-boundary point k = (0.5, 0, 0), to within 0.01 eV.", "Spin–orbit coupling doesn't change the gap in r²SCAN on this structure, and so is taken not to change HSE06's.", "The remaining notes are on the crystal's structure and ground state.", "Its volume ends 7% smaller than in the measured structure from which it began. The calculation leaves out thermal and zero-point expansion."]}, "run_times": {"this_property": ["HSE06 single point with band energies (78 atoms, 12 k-points, bands at 8 k-points): 69 s on 32 vCPUs (Intel Xeon).", "r²SCAN single point, 2 runs (78 atoms): 11 s (18 k-points) and 47 s (60 k-points) on 16 vCPUs (Intel Xeon).", "r²SCAN single point with band energies, 2 runs (78 atoms, 18 k-points): 61 s (bands at 46 k-points) and 1.8 min (bands at 96 k-points) on 16 vCPUs (Intel Xeon).", "r²SCAN+SOC single point with band energies (78 atoms, 18 k-points, with a search for the band edges over many further k-points): 50 s on 16 vCPUs (Intel Xeon).", "Together these used 1.8 vCPU-hours.", "Of these, the runs added for a study of the band edges with spin–orbit coupling (methods run: r²SCAN, r²SCAN+SOC) used 74 vCPU-minutes.", "A calculation may also rest on runs that weren't added for it."]}}